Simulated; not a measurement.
{"formula": "Cs3TlCd2Br8", "space_group": "P-3m1", "property": "electric field gradients and quadrupole couplings", "method": {"name": "r²SCAN+rVV10", "program": "dft", "known_error": "In our tests on 74 crystals, 83 quadrupole couplings of various elements lay typically 10% from the measured ones, and within 25% four times in five, though small ones can be far off."}, "notes": ["The gradients are for atoms at rest. Vzz is the tensor's principal value of largest size. A coupling is the size of eQVzz/h, for the isotope's tabulated quadrupole moment Q (Stone, IAEA, INDC(NDS)-0833, 2021). A site's number counts its element's sites in the structure's order.", "Spin–orbit coupling is left out, which can move the gradients at and beside Tl. In our tests it moved some heavy elements' by next to nothing, and Bi's in Bi₂Se₃ by over half.", "We haven't compared a gradient at Tl with measurement, so the known error doesn't cover it.", "The remaining notes are on the crystal's structure and ground state.", "Without spin–orbit coupling, the gap in r²SCAN+rVV10 of a halide of Tl or Pb is typically about 10% too narrow.", "With spin–orbit coupling a gap in r²SCAN+rVV10 is usually too narrow, so it needn't be nearer the real one than the gap without."], "structure": {"cell": {"a": 7.947, "c": 10.333}, "sites": [["Cs", "1a", 0, 0, 0], ["Cs", "2d", "1/3", "2/3", 0.4003], ["Tl", "1b", 0, 0, 0.5], ["Cd", "2d", "1/3", "2/3", 0.824], ["Br", "2d", "1/3", "2/3", 0.068], ["Br", "6i", 0.1664, 0.8336, 0.7036]], "relaxed_in": "r²SCAN+rVV10", "starting_structure": "a calculated one from the Alexandria database"}, "values": {"sites": {"Cs1": {"Vzz_1e21_V_per_m2": -5.64, "asymmetry": 0.0, "isotope": "133Cs", "quadrupole_coupling_size_MHz": 0.468, "highest_NQR_line_MHz": 0.1}, "Cs2": {"Vzz_1e21_V_per_m2": -5.09, "asymmetry": 0.0, "isotope": "133Cs", "quadrupole_coupling_size_MHz": 0.422, "highest_NQR_line_MHz": 0.09}, "Tl": {"Vzz_1e21_V_per_m2": -6.35, "asymmetry": 0.0}, "Cd": {"Vzz_1e21_V_per_m2": -7.48, "asymmetry": 0.0}, "Br1": {"Vzz_1e21_V_per_m2": 26.9, "asymmetry": 0.0, "Vzz_axis": "along c (towards a neighbouring Cd)", "isotope": "79Br", "quadrupole_coupling_size_MHz": 201, "highest_NQR_line_MHz": 101}, "Br2": {"Vzz_1e21_V_per_m2": 20.5, "asymmetry": 0.07, "Vzz_axis": "towards a neighbouring Cd", "isotope": "79Br", "quadrupole_coupling_size_MHz": 153, "highest_NQR_line_MHz": 76.5}}}, "ground_state": {"method": "r²SCAN+rVV10", "program": "dft", "energy_above_hull_meV_per_atom": 76, "magnetic_order": "none"}, "notes_on_the_results": {"notes": ["By Löwdin's projections, Br1's p orbital along the axis of Vzz holds 1.72 electrons, and the two across it 1.94 each on average; Br2's p orbital along the axis of Vzz holds 1.75 electrons, and the two across it 1.89 each on average. These counts move charge from anions to cations, so they compare only between sites with like neighbours, and to about 0.03 electron. In our tests such counts followed large changes of a gradient, but not always those of about 10%."]}, "run_times": {"this_property": ["r²SCAN+rVV10 single point with electric field gradients (14 atoms, 100 k-points): 54 s on 4 vCPUs (Intel Xeon).", "r²SCAN+rVV10 single point (14 atoms, 100 k-points): 67 s on 4 vCPUs (Intel Xeon).", "Together these used 8.1 vCPU-minutes."]}}